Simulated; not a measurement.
{"formula": "TiIrBi", "space_group": "F-43m", "property": "band gap under pressure", "method": {"name": "r²SCAN, from cells of slightly less and more volume with the shape and atoms relaxed, at 0 K", "program": "dft", "known_error": "In our tests of r²SCAN on nine mostly stiff crystals without moments, the gap's dE/d ln V was on average 1.0 eV from the measured one and its dE/dP 7 meV per GPa, though a soft crystal's error per GPa can be many times that."}, "notes": ["The slopes leave out spin–orbit coupling, which can change them."], "caution": "Some of these results are doubtful; see the notes after them.", "values": {"gap_slope_with_pressure_meV_per_GPa": null, "gap_slope_with_log_volume_eV": null, "least_direct_gap_slope_with_log_volume_eV": -7.77, "hydrostatic_bulk_modulus_GPa": 151}, "structure": {"cell": {"a": 6.267}, "sites": [["Ti", "4a", 0, 0, 0], ["Ir", "4c", 0.25, 0.25, 0.25], ["Bi", "4b", 0.5, 0.5, 0.5]], "relaxed_in": "r²SCAN", "starting_structure": "a calculated one from the Alexandria database"}, "ground_state": {"method": "r²SCAN", "program": "dft", "energy_above_hull_meV_per_atom": 77, "band_gap_eV": 0.93, "band_gap_with_spin_orbit_eV": 0.86, "magnetic_order": "none"}, "notes_on_the_results": {"notes": ["With 2% less and more volume (steps of 0.02 in ln V), and the shape and atoms relaxed, the pressure changes by +3.17 and −2.89 GPa, which is a bulk modulus of 151 GPa.", "The r²SCAN gap changes by +124 meV when squeezed and by −155 meV when stretched. Those make no single slope, as the bottom of the conduction bands moves to another k-point when squeezed. The squeezed side alone gives a dE/d ln V of −6.22 eV and the stretched side −7.73, and neither counts as a result.", "The least direct gap changes by +156 meV when squeezed and by −155 meV when stretched, so its dE/d ln V is −7.77 eV and its dE/dP is 51.3 meV per GPa.", "The remaining notes are on the crystal's structure and ground state.", "Spin–orbit coupling narrows the gap in r²SCAN little, if at all. In our tests on such compounds of Pb, Bi or Po, that gap was typically 20 to 30% narrower than HSE06's, which may itself be too wide."]}, "run_times": {"this_property": ["r²SCAN relaxation in a fixed cell, 3 runs (3 atoms, 9×9×9 k-mesh, 1 step): 7 to 8 s each on 4 vCPUs (AMD EPYC), summing to 23 s.", "r²SCAN single point with band energies, 3 runs (3 atoms, bands at 32 k-points): from 5 s (5×5×5 k-mesh) to 6 s (7×7×7 k-mesh) on 4 vCPUs (AMD EPYC), summing to 17 s.", "Together these used 2.7 vCPU-minutes."]}}